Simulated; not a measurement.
{"formula": "BiSc(PO4)2", "space_group": "P-3m1", "property": "orbital make-up of the electronic states", "method": {"name": "r²SCAN, with Löwdin's projections of the states", "program": "our DFT code", "known_error": "In our tests on 61 crystals, our DFT code and VASP agreed within 0.05 eV on a centre and 1 point on a share nine times in ten, but another choice of orbitals often changes a share by 10 to 60% of itself, and typically moves a centre by 0.1 eV, or by 0.3 for an early metal's d and 0.7 for a metal's p."}, "notes": ["Our DFT code projects the states on free atoms' orbitals, made orthogonal by Löwdin's method, and our own script averages over energy, so counts and shares are approximate.", "A shell's centre is the mean energy of the middle 80% of its filled states, over all its element's atoms, and its marks are the means around their 10% and 90% points. Its count includes its share of the bonds, so a formally empty shell has one too.", "What a shell has below the lowest energy that is counted, as in the 2s bands of N, O and F, is left out, so its count can be short.", "Energies are from the valence-band top, and states are counted down to −12 eV, or −17 for Bi 6s. A shell may have gaps between its marks, so its centre is a mean and needn't be a level. Weight in a distant band can pull a mark far out, and the centre too.", "The shares of the highest filled and the lowest empty state are means over any states that are degenerate with them. Those within 0.3 eV can differ, since a flatter band nearby can outweigh that state.", "The rest of the states lies in shells that aren't named, such as most elements' outer s, or in no orbital, as between the atoms. Most metals' empty p shells aren't projected on, so their neighbours' counts and shares take in part of that weight.", "The d shell of Sc is wide enough to take in part of the neighbours' states, so its weight in the filled states can be too high.", "These states are calculated without spin–orbit coupling, which would split Bi 6p.", "The remaining notes are on the crystal's structure and ground state.", "With spin–orbit coupling a gap in r²SCAN is usually too narrow, so it needn't be nearer the real one than the gap without."], "values": {"filled_shells": {"Bi 6s": {"electrons_per_atom": 1.9, "centre_eV": -8.46, "lower_mark_eV": -10.0, "upper_mark_eV": -1.5}, "Bi 6p": {"electrons_per_atom": 1.1, "centre_eV": -3.79, "lower_mark_eV": -6.5, "upper_mark_eV": -2.1}, "Sc 3d": {"electrons_per_atom": 1.1, "centre_eV": -3.92, "lower_mark_eV": -7.2, "upper_mark_eV": -0.9}, "P 3p": {"electrons_per_atom": 1.0, "centre_eV": -4.95, "lower_mark_eV": -6.1, "upper_mark_eV": -2.4}, "O 2p": {"electrons_per_atom": 5.0, "centre_eV": -2.64, "lower_mark_eV": -6.2, "upper_mark_eV": -0.4}}, "shares_within_0.3_eV_of_the_valence_band_top_percent": {"O 2p": 97, "Sc 3d": 1, "the rest": 1}, "shares_within_0.3_eV_of_the_conduction_band_bottom_percent": {"Bi 6p": 71, "O 2p": 12, "Sc 3d": 10, "the rest": 7}, "shares_of_the_highest_filled_state_percent": {"O 2p": 100}, "shares_of_the_lowest_empty_state_percent": {"Bi 6p": 68, "Sc 3d": 13, "O 2p": 10, "the rest": 8}}, "structure": {"cell": {"a": 5.178, "c": 6.727}, "sites": [["Bi", "1a", 0, 0, 0], ["Sc", "1b", 0, 0, 0.5], ["P", "2d", "1/3", "2/3", 0.2148], ["O", "2d", "1/3", "2/3", 0.9895], ["O", "6i", 0.1716, 0.8284, 0.2932]], "relaxed_in": "r²SCAN", "starting_structure": "a calculated one from the Alexandria database"}, "ground_state": {"method": "r²SCAN", "program": "our DFT code", "energy_above_hull_meV_per_atom": 93, "magnetic_order": "none"}, "notes_on_the_results": {"notes": ["The remaining notes are on the crystal's structure and ground state.", "Without spin–orbit coupling, a wide gap in r²SCAN of an oxide of Bi is typically within about 10% of the measured edge of absorption."]}, "run_times": {"this_property": ["Our DFT code, r²SCAN single point with density of states (12 atoms, 144 k-points, 1,521-point k-mesh for the density of states): 12 s on 16 vCPUs (AMD EPYC)."]}}